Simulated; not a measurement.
{"formula": "Np2H2IBr3", "space_group": "P3m1", "property": "refractive index and optical absorption", "method": {"name": "r²SCAN+rVV10 by independent particles, moved to HSE06's gap, without excitons, local fields, phonons or spin–orbit coupling", "program": "dft", "known_error": "We have no test on magnets, and in our tests on 54 other crystals with direct gaps over 1.2 eV, it missed the refractive index measured below the gap by 3% on average."}, "notes": ["Spin–orbit coupling, which is left out, splits a partly filled f shell, and may change the gap and this spectrum markedly.", "The onsets share the error of HSE06's gap. We have no test on such magnets, and in our tests on four magnetic dioxides of actinides HSE06 missed the measured gap by 0.3 eV on average.", "The remaining notes are on the crystal's structure and ground state.", "A partly filled 5f shell has several states in r²SCAN, and a calculation can end in one that is up to 0.1 eV per atom above the lowest, with another gap and another ranking of the magnetic orders.", "The ground state's moments on neptunium are the spins alone, without the orbital moments that spin–orbit coupling brings. The real moments on neptunium, and their order, may be quite different, or they may vanish.", "r²SCAN puts the filled 5f levels of neptunium too high and the empty ones too low, so the real gap may be much wider than r²SCAN's, as it was by 1.5 to 2 eV in our tests of three dioxides.", "With spin–orbit coupling a gap in r²SCAN+rVV10 is usually too narrow, so it needn't be nearer the real one than the gap without.", "r²SCAN+rVV10 can choose the wrong magnetic order, or give one to a crystal that really has none."], "caution": "Some of these results are doubtful; see the notes after them.", "values": {"refractive_index_at_long_wavelengths": 2.12, "electronic_permittivity": 4.48, "refractive_index_at_589_nm": 2.19, "refractive_index_at_589_nm_by_polarisation": {"across c": 2.21, "along c": 2.13}, "birefringence_at_long_wavelengths": 0.068, "birefringence_at_589_nm": 0.087, "abbe_number": 20, "onset_of_direct_absorption_at_1_per_μm_eV": 3.26, "onset_above_band_gap_eV": 0.05, "onset_of_direct_absorption_at_10_per_μm_eV": 3.33, "direct_absorption_at_589_nm_per_μm": 0, "efficiency_of_an_ideal_solar_cell_0.5_μm_thick_by_direct_absorption_percent": 2.4}, "structure": {"cell": {"a": 3.995, "c": 14.386}, "sites": [["Np", "1a", 0, 0, 0], ["Np", "1a", 0, 0, 0.4839], ["H", "1b", "1/3", "2/3", 0.4838], ["H", "1c", "2/3", "1/3", 0.9959], ["I", "1b", "1/3", "2/3", 0.8472], ["Br", "1b", "1/3", "2/3", 0.1341], ["Br", "1c", "2/3", "1/3", 0.3489], ["Br", "1c", "2/3", "1/3", 0.6185]], "relaxed_in": "r²SCAN+rVV10", "starting_structure": "a calculated one from the Open Quantum Materials Database"}, "ground_state": {"method": "r²SCAN+rVV10", "program": "dft", "energy_above_hull_meV_per_atom": 0, "magnetic_order": "ferrimagnetic"}, "notes_on_the_results": {"notes": ["Every transition is moved up by 1.50 eV, which makes the least direct gap 3.21 eV, as in HSE06. That is also its band gap.", "The transition across r²SCAN+rVV10's least direct gap is forbidden or nearly so: its Kane energy 2|p|²/m is under 0.01 eV. The first transition at that point whose mean Kane energy is 1 eV or more lies 1.49 eV higher.", "The polarisations' onsets lie close together: their spread, from where one reaches 1 per μm to where all do, is 0.03 eV.", "Up to 10 eV, the mean ε₂, smoothed by 0.1 eV, has 5 peaks, of which the lowest in energy and the most prominent are 1.3 at 3.4 eV, 1.6 at 4.9 eV, 5.2 at 7.0 eV and 7.6 at 8.8 eV.", "In a magnet one shift for all transitions is crude, and those within an ion's own shell, which colour many such crystals, are missing. Its magnetic order, with its orbitals, has less symmetry than the given structure, and so adds to any difference between polarisations. Domains, or warmth, would average that part out. Local fields would lower the index and the absorption most for light polarised perpendicular to its layers. In our tests on four layered semiconductors, that index less the one within the layers was 0.2 to 0.6 too high, so a large birefringence may be half the real one, and a small one many times too small or of the wrong sign. With Np, spin–orbit coupling could lower the edge by anything from almost nothing to about 1.2 eV, and no value from this spectrum is corrected for that. If p, d or f levels of Np and I form a band edge, spin–orbit coupling mixes them, which can brighten a weak or forbidden transition, though not one that parity forbids. r²SCAN+rVV10 misplaces the f levels of Np, so the transitions from or to them are unreliable.", "The order of its spins splits polarisations that the given structure makes alike, so the spread of the onsets is unsure, and the birefringence may owe something to that order.", "The remaining notes are on the crystal's structure and ground state.", "Its opposed Np moments are equal, as in an antiferromagnet, and it counts as ferrimagnetic only because the cell that was calculated lacks the symmetry that relates their sites in the structure that is given.", "In its magnetic order, a distortion shifts atoms by up to 0.09 Å, which is averaged out in the structure that is given.", "The ground state's band edges weren't searched for again with spin–orbit coupling, so its gap with that may be too wide."]}, "run_times": {"this_property": ["HSE06 single point with band energies, 2 runs (32 atoms, 15 k-points, bands at 7 k-points, spin-polarised): 36 to 44 min each on 32 vCPUs (Intel Xeon).", "PBEsol+U single point (32 atoms, 9 k-points, spin-polarised): 5.2 min on 16 vCPUs (Intel Xeon).", "PBEsol+U single point (32 atoms, 9 k-points, spin-polarised): 2.9 min on 4 vCPUs (Intel Xeon).", "PBEsol+U search for the lowest filling of the orbitals (32 atoms, 9 k-points, spin-polarised, light settings): 16 min on 4 vCPUs (Intel Xeon).", "r²SCAN+rVV10 single point with independent-particle optics, with its SCF unconverged, 3 runs (32 atoms, 48 k-points, spin-polarised): from 29 min to 36 min (both of those: 1 k-point for the optics, 151 empty bands) on 16 vCPUs (Intel Xeon), summing to 95 min.", "r²SCAN+rVV10 single point with independent-particle optics, 2 runs (32 atoms, 48 k-points, spin-polarised): 46 min (1 k-point for the optics, 151 empty bands) and 74 min (241 empty bands, k·p interpolation between the k-points) on 32 vCPUs (Intel Xeon).", "Together these used 135 vCPU-hours."]}}